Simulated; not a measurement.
{"material": "amorphous SiO₂/largely crystalline HfO₂ with an oxide layer of 50% Ca and 50% La", "family": "dipole layers between amorphous silica and largely crystalline hafnia", "design": {"dopant": "Ca", "codopant": "La", "share": 50}, "added_cations_1e14_per_cm2": {"Ca": 3.63, "La": 3.63}, "method": "Learned potentials made this structure. NEP89 quenched the two films, and PET-MAD relaxed them, and then, with every mass set to 25 u, melted the middle of the stack at 5000 K, held it at 3200 K for 4.5 ps, cooled it to 1400 K in 9 ps and then to 100 K, and relaxed it. r²SCAN at 500 eV (PAW, Γ point, dipole correction) then relaxed it for up to 12 steps, towards 0.12 eV/Å. Atoms tagged 0 stayed where the potentials put them, and those tagged 2 moved as one body. The undoped stacks' and crystalline oxides' values were calculated beforehand in the DFT code, with the same PAW files. A threshold shift is the vacuum step of a blank, which is the same stack with a layer of HfO₂, less this stack's.", "check_against_measurements": "This method missed its check: for six elements, differences between mean shifts were 0.32 V off, where 0.25 was allowed and predicting no change gives 0.44. That supports a large change's direction, and not its size. The other quantities are unchecked. No measured shift was compared for Ca.", "limits": "There is no silicon channel, gate metal or fixed charge, and the layer was put at the interface by hand. The potentials have no explicit long-range electrostatics. PET-MAD's energies favour large dipoles more than r²SCAN's do, so it probably exaggerates differences between layers. The slab's free faces can set its gap. The melt's height is fixed by an assumed volume for each oxide, which the added thickness mostly repeats.", "note": "This is one small glass. Its step scatters from glass to glass by 0.6 to 1.2 V, depending on the layer, so only the mean of many is a prediction. A state's shares are as the DFT code divides it among the atoms, and another division would give other shares.", "zero_of_the_shifts": "The blank only adds HfO₂ to HfO₂, which should shift nothing, yet its vacuum step lies 0.26 ± 0.05 V from that of the stack with no layer, for an unknown cause. So the zero of these shifts is unsure by about that much, and those from the blank were mostly more negative than the measured ones.", "threshold_shift_of_all_cells_V": {"mean": -0.722, "standard_error": 0.076, "cells": 127, "mean_from_the_stack_with_no_layer": -0.454}, "r2SCAN": {"vacuum_step_hafnia_less_silica_eV": -1.183, "slab_gap_eV": 4.091, "highest_filled_state_shares": {"Si": 0.0, "O": 0.94, "Hf": 0.04, "Ca": 0.01, "La": 0.01}, "lowest_empty_state_shares": {"Si": 0.0, "O": 0.41, "Hf": 0.59, "Ca": 0.0, "La": 0.01}, "threshold_shift_V": -1.122, "largest_force_left_eV_per_angstrom": 0.071, "dopants": {"Ca": {"effective_coordination_number": 4.26, "oxygen_bond_angstrom": 2.298, "share_of_its_oxygens_on_Si": 0.44, "share_of_its_oxygens_on_Hf": 0.56}, "La": {"effective_coordination_number": 5.81, "oxygen_bond_angstrom": 2.454, "share_of_its_oxygens_on_Si": 0.25, "share_of_its_oxygens_on_Hf": 0.8}}, "Si_O_Si_bridges": 44, "oxygens_on_one_Si": 8, "O_O_bonds": 0}, "structure_from_the_learned_potentials": {"cell_angstrom": [10.5, 10.5, 29.0], "elements": "Si O Si Si Si O O Si O O Si O O O O O Si O Si O O O O Si O Si Si O O O O Si O O O Si Si Si O O O Si Si Si Si O Si O O O O O O Si O O Si O O O O O O O O O Si O O Si O O Hf Hf O O O O Hf O Hf O O O O O O O Hf O O O O Hf Hf O O O Hf Hf O O Hf Hf O O O Hf O O O O O O O Hf Hf O Hf O O O O O O O O Hf O Hf O Hf Hf O O Hf O Hf O Hf O Hf Hf O O Ca La O O O O O Ca O O Ca O La La Ca O La", "tags": "000101000001100001110101011000110100001110110110101011000011010011101011212221211122111211212222122122212211221122212211112211121211211221221111111111111111111111", "positions_angstrom": [[4.517, 4.554, 6.18], [3.075, 4.313, 6.873], [4.161, 9.939, 6.197], [8.686, 7.243, 12.04], [8.043, 7.101, 6.263], [4.456, 0.584, 10.17], [4.951, 3.144, 5.524], [3.866, 0.668, 8.678], [1.1, 3.578, 8.54], [8.564, 9.489, 8.629], [5.426, 1.963, 6.541], [9.204, 0.482, 11.082], [8.292, 3.647, 12.882], [9.339, 2.092, 8.268], [1.422, 2.11, 6.433], [8.844, 5.83, 5.666], [1.598, 0.598, 7.014], [5.663, 6.429, 12.206], [1.716, 2.472, 13.86], [7.529, 7.962, 12.957], [9.036, 8.365, 6.325], [1.699, 7.256, 14.382], [6.899, 2.22, 7.106], [1.113, 6.823, 12.955], [2.257, 0.732, 8.492], [5.462, 5.361, 11.015], [9.38, 9.665, 10.095], [7.51, 6.721, 7.76], [4.508, 1.939, 7.894], [8.569, 0.456, 6.371], [2.778, 9.858, 11.649], [1.305, 9.274, 11.395], [5.689, 4.797, 7.287], [3.971, 4.739, 11.217], [2.621, 10.382, 5.978], [6.006, 6.187, 8.059], [9.541, 4.578, 6.382], [8.461, 1.982, 6.887], [5.305, 8.935, 11.622], [5.66, 6.102, 9.613], [0.533, 9.544, 9.997], [9.264, 9.726, 7.161], [3.06, 4.574, 12.581], [4.371, 10.285, 11.586], [1.624, 3.633, 6.987], [0.44, 1.893, 12.97], [9.865, 0.679, 12.638], [5.227, 0.574, 5.726], [6.528, 4.093, 11.074], [0.638, 4.596, 6.123], [2.775, 2.964, 12.67], [5.017, 7.252, 7.338], [0.404, 9.85, 12.637], [5.864, 7.931, 12.791], [9.304, 4.631, 8.015], [4.519, 5.859, 5.189], [5.155, 7.275, 5.712], [0.322, 10.137, 7.206], [8.989, 8.316, 10.9], [5.134, 8.254, 14.2], [6.736, 7.377, 5.328], [9.943, 6.859, 13.062], [4.384, 8.617, 5.291], [4.37, 9.854, 7.837], [1.604, 5.332, 12.519], [9.348, 3.633, 10.392], [8.177, 4.227, 11.416], [8.979, 3.137, 5.865], [4.663, 0.636, 12.874], [10.008, 3.449, 8.9], [8.755, 0.636, 13.755], [1.496, 7.695, 11.658], [3.658, 2.869, 22.291], [3.346, 9.061, 18.251], [8.901, 1.458, 21.805], [3.66, 1.497, 23.765], [1.911, 3.987, 21.989], [7.341, 7.52, 15.735], [0.159, 2.872, 22.286], [8.9, 7.172, 18.154], [5.644, 0.526, 19.612], [9.382, 5.626, 15.992], [5.407, 1.458, 21.805], [3.656, 6.757, 23.736], [10.325, 0.211, 19.412], [5.694, 6.764, 17.471], [3.361, 2.88, 20.141], [1.913, 9.244, 21.977], [5.81, 3.827, 18.645], [7.647, 0.169, 19.63], [7.159, 4.318, 23.809], [0.254, 2.619, 20.199], [3.655, 4.315, 23.811], [0.162, 8.127, 22.257], [5.407, 5.465, 23.375], [8.907, 3.984, 21.994], [3.678, 8.064, 16.443], [3.664, 9.553, 23.795], [8.911, 0.202, 23.383], [7.695, 5.972, 16.962], [5.406, 3.985, 21.999], [0.161, 4.317, 23.804], [7.161, 8.124, 22.261], [2.008, 1.523, 19.713], [0.158, 6.757, 23.729], [5.404, 6.712, 21.783], [10.306, 7.905, 20.158], [8.988, 1.822, 19.533], [5.416, 9.242, 21.98], [1.911, 6.717, 21.779], [7.287, 5.412, 19.152], [1.434, 9.26, 17.997], [7.156, 1.499, 23.766], [0.163, 9.555, 23.795], [0.16, 1.498, 23.756], [5.623, 7.036, 19.481], [3.663, 8.124, 22.259], [7.156, 6.757, 23.737], [8.954, 9.107, 19.236], [5.54, 9.219, 18.5], [9.223, 1.79, 17.555], [9.238, 9.464, 17.304], [8.903, 6.713, 21.78], [7.165, 9.554, 23.8], [4.73, 5.245, 19.549], [3.72, 7.771, 19.879], [0.077, 5.07, 19.441], [1.91, 5.465, 23.368], [3.901, 10.448, 16.673], [7.156, 2.871, 22.292], [7.095, 2.733, 20.031], [5.762, 8.654, 16.268], [8.908, 5.465, 23.37], [1.852, 1.619, 17.718], [7.34, 7.967, 20.178], [5.414, 0.203, 23.384], [1.914, 1.461, 21.803], [9.097, 6.12, 19.858], [8.911, 9.242, 21.978], [1.914, 0.203, 23.381], [3.568, 0.138, 19.639], [0.267, 0.318, 17.214], [3.804, 1.953, 16.508], [0.603, 9.804, 15.524], [2.506, 1.428, 14.831], [8.613, 9.3, 14.954], [2.338, 5.296, 19.632], [6.847, 4.107, 16.947], [2.069, 6.17, 17.53], [3.996, 4.919, 13.826], [1.304, 3.696, 14.789], [5.227, 2.338, 15.272], [7.231, 1.831, 16.19], [8.339, 5.859, 11.324], [6.81, 10.209, 15.903], [9.865, 4.462, 14.208], [5.489, 1.759, 18.108], [2.8, 9.593, 14.617], [0.398, 7.367, 16.682], [5.361, 2.684, 13.144], [4.009, 3.805, 17.421], [3.728, 5.676, 16.007]]}, "structure_after_r2SCAN": {"cell_angstrom": [10.5, 10.5, 29.0], "elements": "Si O Si Si Si O O Si O O Si O O O O O Si O Si O O O O Si O Si Si O O O O Si O O O Si Si Si O O O Si Si Si Si O Si O O O O O O Si O O Si O O O O O O O O O Si O O Si O O Hf Hf O O O O Hf O Hf O O O O O O O Hf O O O O Hf Hf O O O Hf Hf O O Hf Hf O O O Hf O O O O O O O Hf Hf O Hf O O O O O O O O Hf O Hf O Hf Hf O O Hf O Hf O Hf O Hf Hf O O Ca La O O O O O Ca O O Ca O La La Ca O La", "tags": "000101000001100001110101011000110100001110110110101011000011010011101011212221211122111211212222122122212211221122212211112211121211211221221111111111111111111111", "positions_angstrom": [[4.517, 4.554, 6.18], [3.075, 4.313, 6.873], [4.161, 9.939, 6.197], [8.655, 6.934, 11.828], [8.043, 7.101, 6.263], [4.501, 0.508, 10.144], [4.951, 3.144, 5.524], [3.866, 0.668, 8.678], [1.1, 3.578, 8.54], [8.564, 9.489, 8.629], [5.426, 1.963, 6.541], [9.171, 0.175, 11.132], [8.094, 3.31, 12.727], [9.339, 2.092, 8.268], [1.422, 2.11, 6.433], [8.844, 5.83, 5.666], [1.598, 0.598, 7.014], [5.565, 6.076, 12.094], [1.816, 2.036, 13.665], [7.5, 7.674, 12.715], [9.036, 8.365, 6.325], [1.683, 6.633, 14.141], [6.899, 2.22, 7.106], [1.077, 6.361, 12.69], [2.257, 0.732, 8.492], [5.378, 5.074, 10.845], [9.386, 9.446, 10.062], [7.51, 6.721, 7.76], [4.508, 1.939, 7.894], [8.569, 0.456, 6.371], [2.846, 9.498, 11.36], [1.348, 8.973, 11.243], [5.689, 4.797, 7.287], [3.887, 4.417, 10.885], [2.621, 10.382, 5.978], [6.006, 6.187, 8.059], [9.541, 4.578, 6.382], [8.461, 1.982, 6.887], [5.344, 8.614, 11.337], [5.632, 6.027, 9.585], [0.525, 9.321, 9.896], [9.264, 9.726, 7.161], [3.01, 4.093, 12.241], [4.417, 9.975, 11.413], [1.624, 3.633, 6.987], [0.34, 1.633, 12.97], [9.886, 0.316, 12.648], [5.227, 0.574, 5.726], [6.445, 3.806, 10.823], [0.638, 4.596, 6.123], [2.702, 2.478, 12.319], [5.017, 7.252, 7.338], [0.522, 9.586, 12.52], [5.84, 7.61, 12.537], [9.304, 4.631, 8.015], [4.519, 5.859, 5.189], [5.155, 7.275, 5.712], [0.322, 10.137, 7.206], [9.028, 8.008, 10.712], [5.098, 7.917, 13.925], [6.736, 7.377, 5.328], [9.917, 6.486, 12.802], [4.384, 8.617, 5.291], [4.37, 9.854, 7.837], [1.553, 4.881, 12.18], [9.375, 3.499, 10.396], [8.049, 3.967, 11.288], [8.979, 3.137, 5.865], [4.707, 0.208, 12.761], [10.008, 3.449, 8.9], [8.822, 0.196, 13.814], [1.503, 7.385, 11.516], [3.658, 1.97, 21.946], [3.329, 8.196, 17.964], [8.901, 0.559, 21.461], [3.66, 0.598, 23.421], [1.91, 3.088, 21.644], [7.269, 6.8, 15.377], [0.159, 1.973, 21.942], [8.842, 6.369, 17.801], [5.631, -0.258, 19.279], [9.356, 4.931, 15.608], [5.406, 0.559, 21.46], [3.655, 5.857, 23.392], [10.293, -0.61, 19.092], [5.668, 5.979, 17.146], [3.356, 1.99, 19.804], [1.913, 8.344, 21.632], [5.816, 3.041, 18.301], [7.624, -0.659, 19.287], [7.158, 3.418, 23.465], [0.258, 1.766, 19.865], [3.654, 3.415, 23.467], [0.161, 7.228, 21.913], [5.406, 4.566, 23.03], [8.906, 3.085, 21.65], [3.672, 7.313, 16.111], [3.664, 8.654, 23.451], [8.911, -0.697, 23.038], [7.657, 5.233, 16.574], [5.406, 3.086, 21.655], [0.16, 3.418, 23.459], [7.161, 7.224, 21.917], [1.999, 0.634, 19.381], [0.157, 5.858, 23.384], [5.404, 5.813, 21.438], [10.286, 7.049, 19.801], [8.968, 0.995, 19.216], [5.415, 8.342, 21.635], [1.91, 5.817, 21.434], [7.25, 4.596, 18.823], [1.45, 8.537, 17.696], [7.155, 0.6, 23.422], [0.162, 8.655, 23.451], [0.16, 0.599, 23.412], [5.608, 6.189, 19.163], [3.662, 7.225, 21.914], [7.155, 5.858, 23.393], [8.934, 8.287, 18.926], [5.513, 8.424, 18.178], [9.207, 1.002, 17.244], [9.268, 8.644, 16.999], [8.902, 5.814, 21.435], [7.165, 8.654, 23.456], [4.715, 4.408, 19.246], [3.722, 6.94, 19.585], [0.01, 4.218, 19.01], [1.91, 4.566, 23.023], [3.9, 9.695, 16.347], [7.155, 1.971, 21.948], [7.072, 1.883, 19.69], [5.738, 7.969, 16.002], [8.908, 4.565, 23.025], [1.84, 0.865, 17.4], [7.336, 7.116, 19.839], [5.413, -0.697, 23.039], [1.914, 0.561, 21.459], [9.063, 5.282, 19.492], [8.91, 8.343, 21.633], [1.913, -0.696, 23.037], [3.574, -0.704, 19.299], [0.248, -0.427, 16.919], [3.848, 1.222, 16.25], [0.578, 9.097, 15.23], [2.499, 0.878, 14.552], [8.6, 8.627, 14.742], [2.305, 4.367, 19.274], [6.856, 3.346, 16.603], [2.088, 5.524, 17.312], [4.031, 4.328, 13.451], [1.566, 3.328, 14.576], [5.223, 1.732, 15.01], [7.323, 1.136, 15.725], [8.169, 5.589, 11.146], [6.843, 9.508, 15.723], [9.946, 3.769, 13.902], [5.445, 0.994, 17.785], [2.798, 8.952, 14.38], [0.378, 6.641, 16.412], [5.383, 2.285, 12.935], [3.952, 3.075, 17.141], [3.635, 4.917, 15.701]]}, "run_times": ["melt and quench of 2 cells with the learned potential PET-MAD, 64 runs (162 atoms): 2,109 to 5,651 s each on 4 vCPUs (AMD EPYC, Intel Xeon).", "r²SCAN relaxation, 128 runs (162 atoms): 99 to 1,797 s each on 16 vCPUs (AMD EPYC, Intel Xeon).", "HSE06 single point, 4 runs (162 atoms): 420 to 709 s each on 16 vCPUs (AMD EPYC)."]}